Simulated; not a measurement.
{"formula": "Cs3Pr2NdSe6", "space_group": "C2/m", "property": "relaxed structure and formation energy", "method": {"name": "r²SCAN+rVV10", "program": "our DFT code"}, "notes": ["A learned potential took the relaxation's first steps, and DFT finished it. No distortion of lower symmetry was looked for, except any that an order of spins or orbitals brings, so the crystal may be unstable against one.", "The hull is built from a list of measured and predicted phases of these elements, in the same method. Most of those were relaxed by a learned potential and then loosely by DFT, which in a few left the potential's cell as it was.", "A label such as Cs1 counts that element's sites, in the structure's order.", "The formation energy is relative to bcc Cs, double hcp Pr, double hcp Nd and trigonal Se.", "Our list of phases has no other structure of this formula, so none was compared.", "Pr and Nd are calculated as trivalent, with their 4f electrons held in the core, so those moments and levels are left out. Their PAW files are pslibrary's, regenerated with an added f projector that was set by agreement with VASP.", "Holding 4f in the core leaves false steps in formation energy from one lanthanide to the next. The energy above the hull mostly cancels these steps. A frozen 4f shell overstates the lanthanides' contraction. In our r²SCAN tests against measured cells, insulators' volumes were typically 2% too large with Pr or Nd and 1 to 2% too small with Dy to Tm, against 0.5% too large with Y, La or Lu.", "The gap in r²SCAN+rVV10 is usually too narrow, but the 4f levels that are left out, above all Pr's and Tb's, can really lie inside a wide gap, and make the real one narrower still."], "values": {"formation_energy_eV_per_atom": -2.025, "energy_above_hull_meV_per_atom": 2, "band_gap_eV": 2.09, "gap_is_direct": false, "least_direct_gap_eV": 2.41, "density_g_per_cm3": 5.2, "volume_Å3_per_atom": 34.55, "magnetic_order_without_4f_moments": "none", "dimensions_of_bonding": 3, "is_polar": false, "nearest_neighbours_Å": {"Nd–Se": 2.98, "Pr–Se": 3.0, "Cs–Se": 3.59}, "neighbours": {"Cs1": "6 Se (4 at 3.59 and 2 at 3.60 Å)", "Cs2": "6 Se (4 at 3.59 and 2 at 3.60 Å)", "Pr": "6 Se at 3.00 Å [PrSe₆ octahedron, angles 86 to 94°]", "Nd": "6 Se at 2.98 Å [NdSe₆ octahedron, angles 86 to 94°]", "Se1": "1 Nd at 2.98 Å, 2 Pr at 3.00 Å and 3 Cs (2 at 3.59 and 1 at 3.60 Å)", "Se2": "1 Nd at 2.98 Å, 2 Pr at 3.00 Å and 3 Cs (2 at 3.59 and 1 at 3.60 Å)"}, "lowest_mixture_of_other_formulas": [{"formula": "CsPrSe2", "space_group": "P6_3/mmc", "share_of_atoms": 0.667, "formation_energy_eV_per_atom": -2.025, "structure_is_by_analogy": true}, {"formula": "CsNdSe2", "space_group": "P6_3/mmc", "share_of_atoms": 0.333, "formation_energy_eV_per_atom": -2.032, "structure_is_by_analogy": true}], "energy_above_that_mixture_meV_per_atom": 2}, "structure": {"cell": {"a": 7.574, "b": 13.119, "c": 8.719, "beta": 106.83}, "sites": [["Cs", "2a", 0, 0, 0], ["Cs", "4g", 0, 0.3329, 0], ["Pr", "4h", 0, 0.1666, 0.5], ["Nd", "2d", 0, 0.5, 0.5], ["Se", "4i", 0.2331, 0, 0.6935], ["Se", "8j", 0.2301, 0.3343, 0.6932]], "relaxed_in": "r²SCAN+rVV10", "before_relaxation": {"source": "a calculated one from the Alexandria database", "space_group": "C2/m", "cell": {"a": 7.664, "b": 13.273, "c": 8.796, "beta": 106.89}, "sites": [["Cs", "2a", 0, 0, 0], ["Cs", "4g", 0, 0.333, 0], ["Pr", "4h", 0, 0.1666, 0.5], ["Nd", "2d", 0, 0.5, 0.5], ["Se", "4i", 0.2322, 0, 0.6914], ["Se", "8j", 0.2296, 0.3342, 0.6913]]}}, "notes_on_the_results": {"notes": ["Through its 6 Se, Pr shares edges with 3 Pr and 3 Nd. Through its 6 Se, Nd shares edges with 6 Pr. That count leaves out Cs.", "No moments survive from a start with parallel spins.", "The band gap is indirect, from Γ to the zone-boundary point k = (0, 1, 0). The least direct gap lies at a point near k = (0.49, 0.34, −0.49). Here k is in the reciprocal axes of the conventional cell."], "on_the_method": {"known_error": "On compounds with a large volume per atom in our tests, it missed measured formation enthalpies by 0.06 eV per atom and volumes by 1.7% on average. Its competing phases and elements may have used any of our builds. Put on one zero, their energies agreed within 0.13 meV per atom in nine of ten, but about one magnetic run in fifty ended in another state."}}, "run_times": {"relaxation_and_ground_state": ["The learned potential PET-OMat, first guess at the structure, which DFT may not use (12 atoms): 10 s on 4 vCPUs (Intel Xeon).", "Our DFT code, r²SCAN+rVV10 single point (12 atoms, 3×3×3 k-mesh, spin-polarised): 23 s on 4 vCPUs (Intel Xeon).", "Our DFT code, r²SCAN+rVV10 single point (12 atoms, 100 k-points): 13 s on 16 vCPUs (Intel Xeon).", "Our DFT code, r²SCAN+rVV10 relaxation (12 atoms, 3×3×3 k-mesh, 5 steps): 16 s on 16 vCPUs (Intel Xeon).", "Our DFT code, r²SCAN+rVV10 single point with band energies, 3 runs (12 atoms, 3×3×3 k-mesh): from 15 s (bands at 73 k-points) to 19 s (bands at 60 k-points) on 16 vCPUs (Intel Xeon), summing to 50 s.", "Together these used 23 vCPU-minutes."]}}